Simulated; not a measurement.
{"formula": "Cu3N", "space_group": "Pm-3m", "property": "the electronic and static permittivities, Born charges and optical vibrations at Γ", "method": {"name": "the dielectric response, starting from the crystal as relaxed in r²SCAN", "program": "our DFT code", "run_in": "r²SCAN", "as_run": ["Our DFT code calculated the response to a field and the vibrations at Γ by perturbation theory in r²SCAN, for the relaxed crystal. The k-mesh may be coarse for the vibrations. It wasn't refined further, since a small error in their forces would change the static permittivity by under 4%."], "by_quantity": ["birefringence: r²SCAN, of the electrons alone, at long wavelengths; in size", "refractive index: r²SCAN, of the electrons alone, at long wavelengths"], "in_general": "Perturbation theory gives the electronic permittivity and, except in most magnets, the Born charges. Where it can't take the ground state's functional, another stands in. Harmonic vibrations give the ions' part. Against measurements, r²SCAN's electronic permittivity was typically 5% off (HSE06's 2%), at worst 31% high or 66% low, and the top frequency 3%. Across 120 crystals, r²SCAN's static permittivity was typically 4% off below 20, and 21% above. Our DFT code gives the electrons' response and force constants. A repeat uses VASP. Our own scripts take slopes where runs give only forces or Berry phases, impose symmetry and sum rules, find the modes, and apply Gonze and Lee's formulas.", "caveats": ["In our tests r²SCAN's ε∞ was 7% above measurement in GaAs, but 29% in Cu₂O, whose band edge has d states."]}, "notes": ["Our DFT code calculated the response to a field and the vibrations at Γ by perturbation theory in r²SCAN, for the relaxed crystal. The k-mesh may be coarse for the vibrations. It wasn't refined further, since a small error in their forces would change the static permittivity by under 4%."], "caution": "Some of these results are doubtful; see the notes after them.", "values": {"electronic_permittivity": 12.54, "static_permittivity": 12.9, "refractive_index": 3.541, "birefringence": 0, "lowest_optical_vibration_at_Γ_in_cm⁻¹": 93, "highest_vibration_at_Γ_without_the_longitudinal_shift_in_cm⁻¹": 668, "highest_vibration_at_Γ_with_the_longitudinal_shift_in_cm⁻¹": 677}, "structure": {"cell": {"a": 3.788}, "sites": [["Cu", "3c", 0, 0.5, 0.5], ["N", "1b", 0.5, 0.5, 0.5]], "relaxed_in": "r²SCAN", "starting_structure": "a measured one from the Crystallography Open Database"}, "notes_on_the_results": {"notes": ["Electronic permittivity ε∞, with the ions held: 12.54. Well below the gap and above the vibrations, the mean gives a refractive index of 3.541. In r²SCAN, whose gaps are usually too narrow, the least direct gap is only 0.81 eV, so the index and the figures that follow from it may be too large. In our tests r²SCAN's ε∞ was 7% above measurement in GaAs, but 29% in Cu₂O, whose band edge has d states.", "Born charges in e, as means over directions: Cu +0.47 (principal values −0.04, −0.04 and +1.48), N −1.41.", "Static permittivity, with the ions free and the cell held: 12.9. Of the 0.36 that the ions add to the mean, 0.36 comes from the vibration at 668 cm⁻¹ (kinetic energy 82% N and 18% Cu). The polar vibrations' mean frequency, weighted by what each adds and taken over inverse squares, is 668 cm⁻¹. That leaves out those under 668 cm⁻¹, which together add only 0.01.", "Optical vibrations at Γ, without the longitudinal shift, in cm⁻¹: 93 (×3), 158* (×3), 668* (×3). Those marked * are infrared-active. The lowest one's kinetic energy is 100% Cu, and the highest one's 82% N and 18% Cu. With the field that a long polar wave brings, the highest frequency in any direction is 677 cm⁻¹."], "on_the_method": {"caveats": ["In r²SCAN, whose gaps are usually too narrow, the least direct gap is only 0.81 eV, so the index and the figures that follow from it may be too large."]}}, "run_times": {"this_calculation": ["Our DFT code, r²SCAN DFPT Γ-point phonons, permittivity and Born charges with their ground state (4 atoms, 500 k-points, 5,324-point k-mesh for the density and further k-points of its own for the field's response): 89 s on 4 vCPUs (Intel Xeon)."]}}